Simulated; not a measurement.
{"formula": "LaIrIn2", "space_group": "Cmcm", "property": "relaxed structure and formation energy", "method": {"name": "r²SCAN", "program": "dft", "known_error": "On alloys and other crystals with few anions or none in our tests, it missed measured formation enthalpies by 0.05 eV per atom and volumes by 1.5% on average."}, "notes": ["A learned potential took the relaxation's first steps, and DFT finished it. No distortion of lower symmetry was looked for, except any that an order of spins or orbitals brings, so the crystal may be unstable against one.", "The values with spin–orbit coupling rest on a further run, with no atom moved. All the others leave it out.", "The hull is built from a list of measured and predicted phases of these elements, in the same method. Most of those were relaxed by a learned potential and then loosely by DFT, which in a few left the potential's cell as it was.", "In our tests the cohesive energies of 22 transition metals missed by 0.4 eV per atom on average, and a compound carries its elements' errors in proportion.", "The states at the Fermi level are averaged over about 0.1 eV.", "The formation energy is relative to double hcp La, fcc Ir and tetragonal In.", "Our list of phases has no other structure of this formula, so none was compared."], "values": {"formation_energy_eV_per_atom": -0.702, "energy_above_hull_meV_per_atom": 0, "cohesive_energy_eV_per_atom": 4.66, "band_gap_eV": 0.0, "states_at_fermi_level_per_eV_per_atom": 0.46, "unenhanced_sommerfeld_coefficient_mJ_per_K2_per_mol_of_atoms": 1.08, "density_g_per_cm3": 9.96, "volume_Å3_per_atom": 23.37, "magnetic_order": "none", "formation_energy_with_spin_orbit_eV_per_atom": -0.694, "band_gap_with_spin_orbit_eV": 0.0, "states_at_fermi_level_with_spin_orbit_per_eV_per_atom": 0.45, "dimensions_of_bonding": 3, "is_polar": false, "nearest_neighbours_Å": {"Ir–In": 2.83, "La–Ir": 2.86}, "neighbours": {"La": "3 Ir (1 at 2.86 and 2 at 3.19 Å) and 10 In (2 at 3.35, 4 at 3.43 and 4 at 3.53 Å)", "Ir": "6 In (2 at 2.83 and 4 at 2.84 Å) and 3 La (1 at 2.86 and 2 at 3.19 Å)", "In": "3 Ir (1 at 2.83 and 2 at 2.84 Å), 4 In (2 at 3.15, 1 at 3.19 and 1 at 3.25 Å) and 5 La (1 at 3.35, 2 at 3.43 and 2 at 3.53 Å)"}, "lowest_mixture_of_other_formulas": [{"formula": "La5Ir6In11", "space_group": "Cmmm", "share_of_atoms": 0.786, "formation_energy_eV_per_atom": -0.68, "structure_is_by_analogy": true}, {"formula": "La3IrIn5", "space_group": "P-62m", "share_of_atoms": 0.161, "formation_energy_eV_per_atom": -0.72, "structure_is_by_analogy": true}, {"formula": "LaIrIn", "space_group": "Pnma", "share_of_atoms": 0.054, "formation_energy_eV_per_atom": -0.775, "structure_is_from": "Alexandria"}], "energy_above_that_mixture_meV_per_atom": -10}, "structure": {"cell": {"a": 4.462, "b": 10.28, "c": 8.151}, "sites": [["La", "4c", 0, 0.0647, 0.25], ["Ir", "4c", 0, 0.7865, 0.25], ["In", "8f", 0, 0.3503, 0.0509]], "relaxed_in": "r²SCAN", "before_relaxation": {"source": "a calculated one from the Materials Project", "space_group": "Cmcm", "cell": {"a": 4.454, "b": 10.259, "c": 8.193}, "sites": [["La", "4c", 0, 0.0644, 0.25], ["Ir", "4c", 0, 0.7857, 0.25], ["In", "8f", 0, 0.3505, 0.0511]]}}, "notes_on_the_results": {"notes": ["The relaxed crystal is itself among the listed phases, one from the Materials Project, and the Materials Project or the COD lists a sample in its space group.", "No lower state came from starting with parallel or opposed spins."]}, "run_times": {"relaxation_and_ground_state": ["r²SCAN single point, 8 runs (8 atoms): from 7 s (240 k-points, light settings) to 46 s (240 k-points, spin-polarised, light settings) on 4 vCPUs (AMD EPYC), summing to 2.8 min.", "r²SCAN single point, 4 runs (16 atoms, spin-polarised, light settings): from 24 s (120 k-points) to 51 s (128 k-points) on 16 vCPUs, summing to 2.4 min.", "r²SCAN relaxation (8 atoms, 240 k-points, 7 steps): 41 s on 16 vCPUs (AMD EPYC).", "r²SCAN single point with band energies (8 atoms, 240 k-points, bands at 222 k-points): 16 s on 16 vCPUs (Intel Xeon).", "r²SCAN single point with density of states (8 atoms, 108 k-points, 864-point k-mesh for the density of states): 13 s on 4 vCPUs (AMD EPYC).", "r²SCAN+SOC single point with density of states (8 atoms, 108 k-points, 864-point k-mesh for the density of states): 1.8 min on 16 vCPUs (AMD EPYC).", "Together these used 94 vCPU-minutes."]}}